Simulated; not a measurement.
{"material": "amorphous Y₀.₇Hf₀.₃O₁N₀.₄₃ on 4H-SiC", "family": "amorphous insulators on GaN and silicon carbide", "design": {"channel": "4H-SiC", "host": "Y", "guest": "Hf", "share": 0.3, "nitrogen": 0.3}, "what": "one periodic stack of amorphous Y₀.₇Hf₀.₃O₁N₀.₄₃ and 4H-SiC(0001), with two interfaces", "formula": "Hf12Y28C120H24N20O48Si120", "method": "Quenched from the melt with the learned potential PET-MAD, and partly relaxed in r²SCAN with the channel's inner planes held. The barriers use this stack's line-up, HSE06 edges for the channel, and dielectric-dependent PBE0 edges for the vibrating glass. The channel is two mirrored halves, whose backs are capped with hydrogen and face each other across a gap.", "check_against_measurements": {"summary": "Barriers for holes were compared with 18 photoemission values from three groups, mostly of simple oxides on GaN. A change of insulator within one group's values was 0.63 eV off, against 1.03 eV for predicting no change, but among the metal oxides alone it was hardly better than predicting no change. Barriers for electrons failed the same check (1.6 eV off, no better than no change), and oxynitrides, the interface's own dipole and the other properties are unchecked.", "properties": {"barrier for holes": {"bar": "missed, with an error in a change of 0.63 eV, where 0.5 was allowed and predicting no change gives 1.03", "least_change_taken_as_resolved": "0.65 eV"}}, "failed": {"barrier for electrons": "an error in a change of 1.63 eV, against a bar of 0.50 and 1.60 for predicting no change"}}, "known_limit": "Against 12 measured cases on GaN and SiC, ten of this method's conduction edges were within about 0.8 eV, as often high as low. MgO's was about 3 eV too low, and that of an oxide of Al and Ti 1.5 eV too high. So a change in the barrier for electrons between insulators was no better than predicting none.", "caveats": ["By our own rule, a cell is partly crystallised if its cations' strongest Bragg peak is over half a perfect crystal's. Glassy ones have 0.15 to 0.4 of it, and some lie between.", "The hybrid's gaps of these glasses can miss those of real films by about 2 eV either way. Silica's is 9.9 eV against a measured 8.9 (Afanas'ev and Stesmans, 2000), and MgO's barriers on GaN are 2.3 eV for holes and 0.1 for electrons, against a measured 1.2 and 2.8 (Supardan and colleagues, 2019)."], "quench_ps": 13.8, "partly_crystallised": false, "strongest_bragg_peak_of_the_cations": 0.205, "barriers_ev": {"electrons": -0.41, "holes": 1.213}, "r2scan_gap_at_one_k_point_ev": 0.873, "largest_force_left_ev_angstrom": 0.611, "structure_from_learned_potential": {"lattice_angstrom": [[9.228, 5.328, 0.0], [-9.228, 5.328, 0.0], [0.0, 0.0, 45.392]], "sites_fractional": [["Si", 0.001, 0.5007, 0.6047], ["Si", 0.1636, 0.8397, 0.6033], ["Si", 0.0006, 0.0041, 0.6022], ["Si", 0.1735, 0.338, 0.6068], ["Si", 0.3292, 0.6733, 0.6059], ["Si", 0.3357, 0.17, 0.5992], ["Si", 0.5041, 0.5145, 0.6031], ["Si", 0.6758, 0.8411, 0.6021], ["Si", 0.5011, 0.0013, 0.6044], ["Si", 0.6659, 0.3399, 0.6074], ["Si", 0.8376, 0.6706, 0.6048], ["Si", 0.8364, 0.1716, 0.6041], ["C", 0.1642, 0.6712, 0.5902], ["C", 0.3363, 0.0029, 0.5894], ["C", 0.1686, 0.1705, 0.5898], ["C", 0.333, 0.5064, 0.5906], ["C", 0.5029, 0.8358, 0.5906], ["C", 0.5014, 0.3413, 0.5906], ["C", 0.673, 0.673, 0.5892], ["C", 0.8369, 0.0075, 0.5885], ["C", 0.6673, 0.1712, 0.5913], ["C", 0.834, 0.5016, 0.5909], ["C", 0.9988, 0.8373, 0.5889], ["C", 0.005, 0.336, 0.5908], ["Si", 0.1658, 0.6668, 0.5488], ["Si", 0.334, 0.0002, 0.5478], ["Si", 0.1668, 0.1677, 0.5479], ["Si", 0.3325, 0.5012, 0.549], ["Si", 0.5003, 0.8334, 0.5487], ["Si", 0.5008, 0.3349, 0.5483], ["Si", 0.6678, 0.6677, 0.5481], ["Si", 0.8336, 0.0013, 0.5477], ["Si", 0.6671, 0.1678, 0.5492], ["Si", 0.8334, 0.4999, 0.5491], ["Si", 0.9992, 0.8331, 0.548], ["Si", 0.0012, 0.3341, 0.549], ["C", 0.1667, 0.5, 0.5345], ["C", 0.3333, 0.8333, 0.5345], ["C", 0.1667, 1.0, 0.5345], ["C", 0.3333, 0.3333, 0.5345], ["C", 0.5, 0.6667, 0.5345], ["C", 0.5, 0.1667, 0.5345], ["C", 0.6667, 0.5, 0.5345], ["C", 0.8333, 0.8333, 0.5345], ["C", 0.6667, 1.0, 0.5345], ["C", 0.8333, 0.3333, 0.5345], ["C", 0.0, 0.6667, 0.5345], ["C", 0.0, 0.1667, 0.5345], ["Si", 0.1667, 0.5, 0.4928], ["Si", 0.3333, 0.8333, 0.4928], ["Si", 0.1667, 1.0, 0.4928], ["Si", 0.3333, 0.3333, 0.4928], ["Si", 0.5, 0.6667, 0.4928], ["Si", 0.5, 0.1667, 0.4928], ["Si", 0.6667, 0.5, 0.4928], ["Si", 0.8333, 0.8333, 0.4928], ["Si", 0.6667, 1.0, 0.4928], ["Si", 0.8333, 0.3333, 0.4928], ["Si", 0.0, 0.6667, 0.4928], ["Si", 0.0, 0.1667, 0.4928], ["C", 0.1667, 0.6667, 0.4789], ["C", 0.3333, 0.0, 0.4789], ["C", 0.1667, 0.1667, 0.4789], ["C", 0.3333, 0.5, 0.4789], ["C", 0.5, 0.8333, 0.4789], ["C", 0.5, 0.3333, 0.4789], ["C", 0.6667, 0.6667, 0.4789], ["C", 0.8333, 0.0, 0.4789], ["C", 0.6667, 0.1667, 0.4789], ["C", 0.8333, 0.5, 0.4789], ["C", 0.0, 0.8333, 0.4789], ["C", 0.0, 0.3333, 0.4789], ["Si", 0.1667, 0.6667, 0.4373], ["Si", 0.3333, 0.0, 0.4373], ["Si", 0.1667, 0.1667, 0.4373], ["Si", 0.3333, 0.5, 0.4373], ["Si", 0.5, 0.8333, 0.4373], ["Si", 0.5, 0.3333, 0.4373], ["Si", 0.6667, 0.6667, 0.4373], ["Si", 0.8333, 0.0, 0.4373], ["Si", 0.6667, 0.1667, 0.4373], ["Si", 0.8333, 0.5, 0.4373], ["Si", 0.0, 0.8333, 0.4373], ["Si", 0.0, 0.3333, 0.4373], ["C", 1.0, 0.5, 0.4236], ["C", 0.1667, 0.8333, 0.4236], ["C", 0.0, 0.0, 0.4236], ["C", 0.1667, 0.3333, 0.4236], ["C", 0.3333, 0.6667, 0.4236], ["C", 0.3333, 0.1667, 0.4236], ["C", 0.5, 0.5, 0.4236], ["C", 0.6667, 0.8333, 0.4236], ["C", 0.5, 1.0, 0.4236], ["C", 0.6667, 0.3333, 0.4236], ["C", 0.8333, 0.6667, 0.4236], ["C", 0.8333, 0.1667, 0.4236], ["Si", 1.0, 0.5, 0.3818], ["Si", 0.1667, 0.8333, 0.3818], ["Si", 0.0, 0.0, 0.3818], ["Si", 0.1667, 0.3333, 0.3818], ["Si", 0.3333, 0.6667, 0.3818], ["Si", 0.3333, 0.1667, 0.3818], ["Si", 0.5, 0.5, 0.3818], ["Si", 0.6667, 0.8333, 0.3818], ["Si", 0.5, 1.0, 0.3818], ["Si", 0.6667, 0.3333, 0.3818], ["Si", 0.8333, 0.6667, 0.3818], ["Si", 0.8333, 0.1667, 0.3818], ["C", 0.1667, 0.6667, 0.368], ["C", 0.3333, 0.0, 0.368], ["C", 0.1667, 0.1667, 0.368], ["C", 0.3333, 0.5, 0.368], ["C", 0.5, 0.8333, 0.368], ["C", 0.5, 0.3333, 0.368], ["C", 0.6667, 0.6667, 0.368], ["C", 0.8333, 0.0, 0.368], ["C", 0.6667, 0.1667, 0.368], ["C", 0.8333, 0.5, 0.368], ["C", 0.0, 0.8333, 0.368], ["C", 0.0, 0.3333, 0.368], ["H", 0.1667, 0.6667, 0.3444], ["H", 0.3333, 0.0, 0.3444], ["H", 0.1667, 0.1667, 0.3444], ["H", 0.3333, 0.5, 0.3444], ["H", 0.5, 0.8333, 0.3444], ["H", 0.5, 0.3333, 0.3444], ["H", 0.6667, 0.6667, 0.3444], ["H", 0.8333, 0.0, 0.3444], ["H", 0.6667, 0.1667, 0.3444], ["H", 0.8333, 0.5, 0.3444], ["H", 0.0, 0.8333, 0.3444], ["H", 0.0, 0.3333, 0.3444], ["Si", 0.9987, 0.5055, 0.9976], ["Si", 0.1678, 0.841, 0.0006], ["Si", 0.9945, 0.9939, 0.9987], ["Si", 0.1692, 0.3336, 0.9993], ["Si", 0.3312, 0.6684, 0.001], ["Si", 0.3407, 0.1673, 0.0013], ["Si", 0.4982, 0.4971, 0.9988], ["Si", 0.6597, 0.8262, 0.997], ["Si", 0.5008, 0.0001, 0.9998], ["Si", 0.668, 0.3372, 0.9997], ["Si", 0.8296, 0.6638, 0.0006], ["Si", 0.8305, 0.1638, 0.9989], ["C", 0.1647, 0.6693, 0.0135], ["C", 0.337, 0.0011, 0.0149], ["C", 0.1662, 0.1634, 0.0123], ["C", 0.3327, 0.5002, 0.0135], ["C", 0.5002, 0.8337, 0.0134], ["C", 0.5024, 0.3355, 0.0144], ["C", 0.6634, 0.6651, 0.0132], ["C", 0.829, 0.9963, 0.0122], ["C", 0.6672, 0.1684, 0.013], ["C", 0.8331, 0.5, 0.014], ["C", 0.9966, 0.832, 0.0139], ["C", 0.9994, 0.3338, 0.0116], ["Si", 0.1659, 0.6669, 0.0552], ["Si", 0.3343, 1.0, 0.0559], ["Si", 0.1662, 0.1659, 0.0549], ["Si", 0.3333, 0.4999, 0.0553], ["Si", 0.5005, 0.8336, 0.0552], ["Si", 0.5009, 0.3342, 0.0556], ["Si", 0.6658, 0.6666, 0.055], ["Si", 0.8322, 0.9989, 0.0547], ["Si", 0.6669, 0.1671, 0.0552], ["Si", 0.8334, 0.4999, 0.0554], ["Si", 0.9992, 0.8331, 0.0555], ["Si", 0.9998, 0.3336, 0.0545], ["C", 0.1667, 0.5, 0.0692], ["C", 0.3333, 0.8333, 0.0692], ["C", 0.1667, 1.0, 0.0692], ["C", 0.3333, 0.3333, 0.0692], ["C", 0.5, 0.6667, 0.0692], ["C", 0.5, 0.1667, 0.0692], ["C", 0.6667, 0.5, 0.0692], ["C", 0.8333, 0.8333, 0.0692], ["C", 0.6667, 1.0, 0.0692], ["C", 0.8333, 0.3333, 0.0692], ["C", 0.0, 0.6667, 0.0692], ["C", 0.0, 0.1667, 0.0692], ["Si", 0.1667, 0.5, 0.1109], ["Si", 0.3333, 0.8333, 0.1109], ["Si", 0.1667, 1.0, 0.1109], ["Si", 0.3333, 0.3333, 0.1109], ["Si", 0.5, 0.6667, 0.1109], ["Si", 0.5, 0.1667, 0.1109], ["Si", 0.6667, 0.5, 0.1109], ["Si", 0.8333, 0.8333, 0.1109], ["Si", 0.6667, 1.0, 0.1109], ["Si", 0.8333, 0.3333, 0.1109], ["Si", 0.0, 0.6667, 0.1109], ["Si", 0.0, 0.1667, 0.1109], ["C", 0.1667, 0.6667, 0.1248], ["C", 0.3333, 0.0, 0.1248], ["C", 0.1667, 0.1667, 0.1248], ["C", 0.3333, 0.5, 0.1248], ["C", 0.5, 0.8333, 0.1248], ["C", 0.5, 0.3333, 0.1248], ["C", 0.6667, 0.6667, 0.1248], ["C", 0.8333, 0.0, 0.1248], ["C", 0.6667, 0.1667, 0.1248], ["C", 0.8333, 0.5, 0.1248], ["C", 0.0, 0.8333, 0.1248], ["C", 0.0, 0.3333, 0.1248], ["Si", 0.1667, 0.6667, 0.1664], ["Si", 0.3333, 0.0, 0.1664], ["Si", 0.1667, 0.1667, 0.1664], ["Si", 0.3333, 0.5, 0.1664], ["Si", 0.5, 0.8333, 0.1664], ["Si", 0.5, 0.3333, 0.1664], ["Si", 0.6667, 0.6667, 0.1664], ["Si", 0.8333, 0.0, 0.1664], ["Si", 0.6667, 0.1667, 0.1664], ["Si", 0.8333, 0.5, 0.1664], ["Si", 0.0, 0.8333, 0.1664], ["Si", 0.0, 0.3333, 0.1664], ["C", 1.0, 0.5, 0.1802], ["C", 0.1667, 0.8333, 0.1802], ["C", 0.0, 0.0, 0.1802], ["C", 0.1667, 0.3333, 0.1802], ["C", 0.3333, 0.6667, 0.1802], ["C", 0.3333, 0.1667, 0.1802], ["C", 0.5, 0.5, 0.1802], ["C", 0.6667, 0.8333, 0.1802], ["C", 0.5, 1.0, 0.1802], ["C", 0.6667, 0.3333, 0.1802], ["C", 0.8333, 0.6667, 0.1802], ["C", 0.8333, 0.1667, 0.1802], ["Si", 1.0, 0.5, 0.2219], ["Si", 0.1667, 0.8333, 0.2219], ["Si", 0.0, 0.0, 0.2219], ["Si", 0.1667, 0.3333, 0.2219], ["Si", 0.3333, 0.6667, 0.2219], ["Si", 0.3333, 0.1667, 0.2219], ["Si", 0.5, 0.5, 0.2219], ["Si", 0.6667, 0.8333, 0.2219], ["Si", 0.5, 1.0, 0.2219], ["Si", 0.6667, 0.3333, 0.2219], ["Si", 0.8333, 0.6667, 0.2219], ["Si", 0.8333, 0.1667, 0.2219], ["C", 0.1667, 0.6667, 0.2358], ["C", 0.3333, 0.0, 0.2358], ["C", 0.1667, 0.1667, 0.2358], ["C", 0.3333, 0.5, 0.2358], ["C", 0.5, 0.8333, 0.2358], ["C", 0.5, 0.3333, 0.2358], ["C", 0.6667, 0.6667, 0.2358], ["C", 0.8333, 0.0, 0.2358], ["C", 0.6667, 0.1667, 0.2358], ["C", 0.8333, 0.5, 0.2358], ["C", 0.0, 0.8333, 0.2358], ["C", 0.0, 0.3333, 0.2358], ["H", 0.1667, 0.6667, 0.2593], ["H", 0.3333, 0.0, 0.2593], ["H", 0.1667, 0.1667, 0.2593], ["H", 0.3333, 0.5, 0.2593], ["H", 0.5, 0.8333, 0.2593], ["H", 0.5, 0.3333, 0.2593], ["H", 0.6667, 0.6667, 0.2593], ["H", 0.8333, 0.0, 0.2593], ["H", 0.6667, 0.1667, 0.2593], ["H", 0.8333, 0.5, 0.2593], ["H", 0.0, 0.8333, 0.2593], ["H", 0.0, 0.3333, 0.2593], ["N", 0.5553, 0.1764, 0.759], ["N", 0.2858, 0.0117, 0.8139], ["Hf", 0.2809, 0.8187, 0.8219], ["Y", 0.8547, 0.2801, 0.7395], ["N", 0.0035, 0.9955, 0.6979], ["Hf", 0.0823, 0.9147, 0.7922], ["O", 0.1761, 0.3296, 0.9628], ["Y", 0.4263, 0.6419, 0.793], ["O", 0.0739, 0.9565, 0.8765], ["O", 0.5871, 0.6649, 0.8297], ["O", 0.8024, 0.0743, 0.7715], ["Y", 0.1805, 0.5146, 0.6741], ["N", 0.8807, 0.7075, 0.8073], ["O", 0.9992, 0.4867, 0.6409], ["O", 0.1569, 0.1261, 0.7679], ["N", 0.9934, 0.5173, 0.9599], ["O", 0.9935, 0.0114, 0.638], ["N", 0.6569, 0.3454, 0.6445], ["N", 0.7279, 0.5793, 0.898], ["Y", 0.5451, 0.5112, 0.8664], ["O", 0.0897, 0.6444, 0.6939], ["N", 0.7515, 0.9249, 0.8997], ["N", 0.4444, 0.6429, 0.8825], ["O", 0.9643, 0.5265, 0.8518], ["O", 0.3596, 0.1917, 0.9056], ["Hf", 0.8598, 0.8439, 0.6652], ["O", 0.4448, 0.2941, 0.8426], ["Hf", 0.5448, 0.2879, 0.7248], ["Y", 0.963, 0.1867, 0.8078], ["Y", 0.0044, 0.3365, 0.9348], ["O", 0.7924, 0.2766, 0.8122], ["O", 0.0543, 0.1925, 0.91], ["N", 0.8508, 0.6842, 0.6424], ["Hf", 0.824, 0.6481, 0.7628], ["O", 0.1389, 0.7456, 0.7873], ["O", 0.0514, 0.354, 0.7741], ["O", 0.8039, 0.3311, 0.9108], ["Y", 0.2903, 0.868, 0.6727], ["Y", 0.4053, 0.2446, 0.796], ["O", 0.8207, 0.1523, 0.9617], ["O", 0.2913, 0.5721, 0.7448], ["Y", 0.6608, 0.1635, 0.6684], ["Y", 0.4194, 0.5928, 0.9337], ["O", 0.2307, 0.5981, 0.8183], ["Hf", 0.5083, 0.9805, 0.7294], ["Hf", 0.8196, 0.509, 0.9332], ["O", 0.1635, 0.8667, 0.638], ["N", 0.986, 0.8429, 0.7501], ["Y", 0.3052, 0.0644, 0.8661], ["Y", 0.9511, 0.0669, 0.8723], ["Y", 0.991, 0.5082, 0.8033], ["Y", 0.6178, 0.0544, 0.7974], ["Y", 0.9594, 0.7141, 0.8696], ["Y", 0.8277, 0.8043, 0.9307], ["Y", 0.1804, 0.7151, 0.937], ["Y", 0.3899, 0.3481, 0.6654], ["Hf", 0.7644, 0.816, 0.8109], ["O", 0.21, 0.7965, 0.8624], ["Y", 0.8181, 0.303, 0.8618], ["N", 0.3188, 0.6864, 0.6428], ["Hf", 0.6666, 0.9874, 0.9352], ["O", 0.391, 0.5251, 0.6896], ["O", 0.1777, 0.8689, 0.9654], ["N", 0.7154, 0.0607, 0.712], ["O", 0.9216, 0.5207, 0.7568], ["O", 0.4838, 0.8749, 0.8293], ["O", 0.4913, 0.9921, 0.6405], ["N", 0.6469, 0.8154, 0.9581], ["N", 0.3911, 0.4298, 0.7752], ["O", 0.4725, 0.1065, 0.6964], ["O", 0.362, 0.1704, 0.9656], ["Hf", 0.5714, 0.8629, 0.8719], ["O", 0.9864, 0.9819, 0.9621], ["O", 0.7014, 0.7622, 0.6984], ["O", 0.1845, 0.5297, 0.9135], ["O", 0.461, 0.8629, 0.7679], ["O", 0.837, 0.1663, 0.6404], ["O", 0.0525, 0.326, 0.7111], ["O", 0.7456, 0.3433, 0.7043], ["O", 0.7526, 0.9902, 0.8362], ["O", 0.5129, 0.0075, 0.9631], ["O", 0.2606, 0.9148, 0.7239], ["Y", 0.8591, 0.5209, 0.6708], ["O", 0.4195, 0.8029, 0.7024], ["Y", 0.9969, 0.1738, 0.6726], ["Y", 0.1891, 0.5247, 0.8662], ["N", 0.1849, 0.3292, 0.6446], ["O", 0.7045, 0.8533, 0.6384], ["O", 0.6584, 0.5069, 0.7335], ["N", 0.0145, 0.2926, 0.8524], ["Y", 0.8158, 0.9349, 0.7348], ["Hf", 0.1661, 0.037, 0.7264], ["Hf", 0.2142, 0.3522, 0.7493], ["O", 0.8169, 0.6527, 0.9644], ["O", 0.6714, 0.3468, 0.9629], ["O", 0.4905, 0.4881, 0.9631], ["N", 0.5294, 0.9937, 0.8997], ["Y", 0.5173, 0.7336, 0.6666], ["O", 0.5134, 0.5383, 0.6386], ["Y", 0.5159, 0.1747, 0.9326], ["O", 0.9953, 0.702, 0.9154], ["Y", 0.5183, 0.598, 0.7306], ["Y", 0.1832, 0.1455, 0.9384], ["Y", 0.1655, 0.6905, 0.7402], ["N", 0.6801, 0.7465, 0.7689], ["N", 0.3295, 0.2601, 0.7172], ["O", 0.982, 0.9933, 0.8177], ["O", 0.3301, 0.6761, 0.9649]]}, "structure_after_r2scan": {"lattice_angstrom": [[9.228, 5.328, 0.0], [-9.228, 5.328, 0.0], [0.0, 0.0, 45.392]], "sites_fractional": [["Si", 0.0006, 0.4969, 0.6047], ["Si", 0.1634, 0.837, 0.6041], ["Si", 0.9988, 0.9988, 0.6021], ["Si", 0.1738, 0.3338, 0.6066], ["Si", 0.3293, 0.6699, 0.6064], ["Si", 0.3345, 0.1662, 0.5954], ["Si", 0.5036, 0.5125, 0.6035], ["Si", 0.6747, 0.8374, 0.6026], ["Si", 0.5014, 0.9974, 0.6049], ["Si", 0.6638, 0.334, 0.6082], ["Si", 0.8374, 0.6663, 0.6051], ["Si", 0.8367, 0.1683, 0.6045], ["C", 0.1642, 0.6687, 0.5908], ["C", 0.3364, 0.9996, 0.5897], ["C", 0.1671, 0.1662, 0.5896], ["C", 0.3329, 0.5035, 0.5908], ["C", 0.5022, 0.8327, 0.5909], ["C", 0.5003, 0.3382, 0.5913], ["C", 0.6725, 0.67, 0.5895], ["C", 0.8358, 0.004, 0.5889], ["C", 0.667, 0.1678, 0.5919], ["C", 0.8325, 0.497, 0.5913], ["C", 0.9991, 0.8338, 0.5892], ["C", 0.005, 0.3328, 0.591], ["Si", 0.1655, 0.6664, 0.5491], ["Si", 0.3339, 0.9991, 0.5475], ["Si", 0.166, 0.1668, 0.5474], ["Si", 0.3325, 0.5012, 0.5491], ["Si", 0.5005, 0.8328, 0.5489], ["Si", 0.5007, 0.3347, 0.5479], ["Si", 0.6679, 0.6676, 0.5483], ["Si", 0.8331, 0.0005, 0.5479], ["Si", 0.6674, 0.1672, 0.5494], ["Si", 0.8333, 0.499, 0.5493], ["Si", 0.9989, 0.8321, 0.5482], ["Si", 0.0013, 0.3336, 0.5491], ["C", 0.1667, 0.5, 0.5345], ["C", 0.3333, 0.8333, 0.5345], ["C", 0.1667, 1.0, 0.5345], ["C", 0.3333, 0.3333, 0.5345], ["C", 0.5, 0.6667, 0.5345], ["C", 0.5, 0.1667, 0.5345], ["C", 0.6667, 0.5, 0.5345], ["C", 0.8333, 0.8333, 0.5345], ["C", 0.6667, 1.0, 0.5345], ["C", 0.8333, 0.3333, 0.5345], ["C", 0.0, 0.6667, 0.5345], ["C", 0.0, 0.1667, 0.5345], ["Si", 0.1667, 0.5, 0.4928], ["Si", 0.3333, 0.8333, 0.4928], ["Si", 0.1667, 1.0, 0.4928], ["Si", 0.3333, 0.3333, 0.4928], ["Si", 0.5, 0.6667, 0.4928], ["Si", 0.5, 0.1667, 0.4928], ["Si", 0.6667, 0.5, 0.4928], ["Si", 0.8333, 0.8333, 0.4928], ["Si", 0.6667, 1.0, 0.4928], ["Si", 0.8333, 0.3333, 0.4928], ["Si", 0.0, 0.6667, 0.4928], ["Si", 0.0, 0.1667, 0.4928], ["C", 0.1667, 0.6667, 0.4789], ["C", 0.3333, 0.0, 0.4789], ["C", 0.1667, 0.1667, 0.4789], ["C", 0.3333, 0.5, 0.4789], ["C", 0.5, 0.8333, 0.4789], ["C", 0.5, 0.3333, 0.4789], ["C", 0.6667, 0.6667, 0.4789], ["C", 0.8333, 0.0, 0.4789], ["C", 0.6667, 0.1667, 0.4789], ["C", 0.8333, 0.5, 0.4789], ["C", 0.0, 0.8333, 0.4789], ["C", 0.0, 0.3333, 0.4789], ["Si", 0.1667, 0.6667, 0.4373], ["Si", 0.3333, 0.0, 0.4373], ["Si", 0.1667, 0.1667, 0.4373], ["Si", 0.3333, 0.5, 0.4373], ["Si", 0.5, 0.8333, 0.4373], ["Si", 0.5, 0.3333, 0.4373], ["Si", 0.6667, 0.6667, 0.4373], ["Si", 0.8333, 0.0, 0.4373], ["Si", 0.6667, 0.1667, 0.4373], ["Si", 0.8333, 0.5, 0.4373], ["Si", 0.0, 0.8333, 0.4373], ["Si", 0.0, 0.3333, 0.4373], ["C", 1.0, 0.5, 0.4236], ["C", 0.1667, 0.8333, 0.4236], ["C", 0.0, 0.0, 0.4236], ["C", 0.1667, 0.3333, 0.4236], ["C", 0.3333, 0.6667, 0.4236], ["C", 0.3333, 0.1667, 0.4236], ["C", 0.5, 0.5, 0.4236], ["C", 0.6667, 0.8333, 0.4236], ["C", 0.5, 1.0, 0.4236], ["C", 0.6667, 0.3333, 0.4236], ["C", 0.8333, 0.6667, 0.4236], ["C", 0.8333, 0.1667, 0.4236], ["Si", 1.0, 0.5, 0.3818], ["Si", 0.1667, 0.8333, 0.3818], ["Si", 0.0, 0.0, 0.3818], ["Si", 0.1667, 0.3333, 0.3818], ["Si", 0.3333, 0.6667, 0.3818], ["Si", 0.3333, 0.1667, 0.3818], ["Si", 0.5, 0.5, 0.3818], ["Si", 0.6667, 0.8333, 0.3818], ["Si", 0.5, 1.0, 0.3818], ["Si", 0.6667, 0.3333, 0.3818], ["Si", 0.8333, 0.6667, 0.3818], ["Si", 0.8333, 0.1667, 0.3818], ["C", 0.1667, 0.6667, 0.368], ["C", 0.3333, 0.0, 0.368], ["C", 0.1667, 0.1667, 0.368], ["C", 0.3333, 0.5, 0.368], ["C", 0.5, 0.8333, 0.368], ["C", 0.5, 0.3333, 0.368], ["C", 0.6667, 0.6667, 0.368], ["C", 0.8333, 0.0, 0.368], ["C", 0.6667, 0.1667, 0.368], ["C", 0.8333, 0.5, 0.368], ["C", 0.0, 0.8333, 0.368], ["C", 0.0, 0.3333, 0.368], ["H", 0.1667, 0.6667, 0.3444], ["H", 0.3333, 0.0, 0.3444], ["H", 0.1667, 0.1667, 0.3444], ["H", 0.3333, 0.5, 0.3444], ["H", 0.5, 0.8333, 0.3444], ["H", 0.5, 0.3333, 0.3444], ["H", 0.6667, 0.6667, 0.3444], ["H", 0.8333, 0.0, 0.3444], ["H", 0.6667, 0.1667, 0.3444], ["H", 0.8333, 0.5, 0.3444], ["H", 0.0, 0.8333, 0.3444], ["H", 0.0, 0.3333, 0.3444], ["Si", 0.9986, 0.5026, 0.9976], ["Si", 0.1665, 0.8385, 0.9997], ["Si", 0.9947, 0.995, 0.9986], ["Si", 0.1694, 0.332, 0.9988], ["Si", 0.3325, 0.667, 0.0008], ["Si", 0.3352, 0.1664, 0.0003], ["Si", 0.5008, 0.497, 0.9993], ["Si", 0.6623, 0.8278, 0.9983], ["Si", 0.4991, 0.0001, 0.0015], ["Si", 0.6679, 0.3365, 0.0003], ["Si", 0.8318, 0.6644, 0.9998], ["Si", 0.829, 0.162, 1.0], ["C", 0.1656, 0.6683, 0.0131], ["C", 0.3337, 0.0007, 0.0144], ["C", 0.1647, 0.1634, 0.0125], ["C", 0.3333, 0.4991, 0.0134], ["C", 0.4997, 0.8329, 0.0138], ["C", 0.5002, 0.3324, 0.0141], ["C", 0.6658, 0.665, 0.0133], ["C", 0.8301, 0.9966, 0.013], ["C", 0.6668, 0.1681, 0.0139], ["C", 0.8336, 0.5004, 0.0139], ["C", 0.9974, 0.8322, 0.0135], ["C", 0.9996, 0.3321, 0.0116], ["Si", 0.166, 0.6669, 0.0549], ["Si", 0.3333, 1.0, 0.0557], ["Si", 0.166, 0.1658, 0.0548], ["Si", 0.3332, 0.4995, 0.0551], ["Si", 0.5002, 0.8331, 0.0554], ["Si", 0.5001, 0.3333, 0.0554], ["Si", 0.6665, 0.6665, 0.055], ["Si", 0.8326, 0.9989, 0.0549], ["Si", 0.6669, 0.1672, 0.0555], ["Si", 0.8335, 0.5002, 0.0553], ["Si", 0.9993, 0.833, 0.0551], ["Si", 1.0, 0.3332, 0.0545], ["C", 0.1667, 0.5, 0.0692], ["C", 0.3333, 0.8333, 0.0692], ["C", 0.1667, 1.0, 0.0692], ["C", 0.3333, 0.3333, 0.0692], ["C", 0.5, 0.6667, 0.0692], ["C", 0.5, 0.1667, 0.0692], ["C", 0.6667, 0.5, 0.0692], ["C", 0.8333, 0.8333, 0.0692], ["C", 0.6667, 1.0, 0.0692], ["C", 0.8333, 0.3333, 0.0692], ["C", 0.0, 0.6667, 0.0692], ["C", 0.0, 0.1667, 0.0692], ["Si", 0.1667, 0.5, 0.1109], ["Si", 0.3333, 0.8333, 0.1109], ["Si", 0.1667, 1.0, 0.1109], ["Si", 0.3333, 0.3333, 0.1109], ["Si", 0.5, 0.6667, 0.1109], ["Si", 0.5, 0.1667, 0.1109], ["Si", 0.6667, 0.5, 0.1109], ["Si", 0.8333, 0.8333, 0.1109], ["Si", 0.6667, 1.0, 0.1109], ["Si", 0.8333, 0.3333, 0.1109], ["Si", 0.0, 0.6667, 0.1109], ["Si", 0.0, 0.1667, 0.1109], ["C", 0.1667, 0.6667, 0.1248], ["C", 0.3333, 0.0, 0.1248], ["C", 0.1667, 0.1667, 0.1248], ["C", 0.3333, 0.5, 0.1248], ["C", 0.5, 0.8333, 0.1248], ["C", 0.5, 0.3333, 0.1248], ["C", 0.6667, 0.6667, 0.1248], ["C", 0.8333, 0.0, 0.1248], ["C", 0.6667, 0.1667, 0.1248], ["C", 0.8333, 0.5, 0.1248], ["C", 0.0, 0.8333, 0.1248], ["C", 0.0, 0.3333, 0.1248], ["Si", 0.1667, 0.6667, 0.1664], ["Si", 0.3333, 0.0, 0.1664], ["Si", 0.1667, 0.1667, 0.1664], ["Si", 0.3333, 0.5, 0.1664], ["Si", 0.5, 0.8333, 0.1664], ["Si", 0.5, 0.3333, 0.1664], ["Si", 0.6667, 0.6667, 0.1664], ["Si", 0.8333, 0.0, 0.1664], ["Si", 0.6667, 0.1667, 0.1664], ["Si", 0.8333, 0.5, 0.1664], ["Si", 0.0, 0.8333, 0.1664], ["Si", 0.0, 0.3333, 0.1664], ["C", 1.0, 0.5, 0.1802], ["C", 0.1667, 0.8333, 0.1802], ["C", 0.0, 0.0, 0.1802], ["C", 0.1667, 0.3333, 0.1802], ["C", 0.3333, 0.6667, 0.1802], ["C", 0.3333, 0.1667, 0.1802], ["C", 0.5, 0.5, 0.1802], ["C", 0.6667, 0.8333, 0.1802], ["C", 0.5, 1.0, 0.1802], ["C", 0.6667, 0.3333, 0.1802], ["C", 0.8333, 0.6667, 0.1802], ["C", 0.8333, 0.1667, 0.1802], ["Si", 1.0, 0.5, 0.2219], ["Si", 0.1667, 0.8333, 0.2219], ["Si", 0.0, 0.0, 0.2219], ["Si", 0.1667, 0.3333, 0.2219], ["Si", 0.3333, 0.6667, 0.2219], ["Si", 0.3333, 0.1667, 0.2219], ["Si", 0.5, 0.5, 0.2219], ["Si", 0.6667, 0.8333, 0.2219], ["Si", 0.5, 1.0, 0.2219], ["Si", 0.6667, 0.3333, 0.2219], ["Si", 0.8333, 0.6667, 0.2219], ["Si", 0.8333, 0.1667, 0.2219], ["C", 0.1667, 0.6667, 0.2358], ["C", 0.3333, 0.0, 0.2358], ["C", 0.1667, 0.1667, 0.2358], ["C", 0.3333, 0.5, 0.2358], ["C", 0.5, 0.8333, 0.2358], ["C", 0.5, 0.3333, 0.2358], ["C", 0.6667, 0.6667, 0.2358], ["C", 0.8333, 0.0, 0.2358], ["C", 0.6667, 0.1667, 0.2358], ["C", 0.8333, 0.5, 0.2358], ["C", 0.0, 0.8333, 0.2358], ["C", 0.0, 0.3333, 0.2358], ["H", 0.1667, 0.6667, 0.2593], ["H", 0.3333, 0.0, 0.2593], ["H", 0.1667, 0.1667, 0.2593], ["H", 0.3333, 0.5, 0.2593], ["H", 0.5, 0.8333, 0.2593], ["H", 0.5, 0.3333, 0.2593], ["H", 0.6667, 0.6667, 0.2593], ["H", 0.8333, 0.0, 0.2593], ["H", 0.6667, 0.1667, 0.2593], ["H", 0.8333, 0.5, 0.2593], ["H", 0.0, 0.8333, 0.2593], ["H", 0.0, 0.3333, 0.2593], ["N", 0.5677, 0.1612, 0.7582], ["N", 0.3027, 0.0136, 0.809], ["Hf", 0.3112, 0.8227, 0.8158], ["Y", 0.8603, 0.2694, 0.7397], ["N", 0.0031, 0.9792, 0.6978], ["Hf", 0.0867, 0.8933, 0.7931], ["O", 0.1775, 0.3302, 0.962], ["Y", 0.4227, 0.5906, 0.7958], ["O", 0.0341, 0.9303, 0.8938], ["O", 0.589, 0.6286, 0.8311], ["O", 0.8168, 0.0761, 0.7699], ["Y", 0.1767, 0.5005, 0.6734], ["N", 0.8854, 0.6814, 0.806], ["O", 0.9986, 0.4798, 0.641], ["O", 0.1031, 0.0947, 0.7647], ["N", 0.9945, 0.5099, 0.9601], ["O", 0.9915, 0.0017, 0.638], ["N", 0.6472, 0.3329, 0.6456], ["N", 0.7389, 0.5898, 0.899], ["Y", 0.5502, 0.4914, 0.8709], ["O", 0.09, 0.6303, 0.6944], ["N", 0.7366, 0.9386, 0.8997], ["N", 0.4378, 0.6187, 0.8853], ["O", 0.9685, 0.5152, 0.8525], ["O", 0.3645, 0.1808, 0.9024], ["Hf", 0.8575, 0.8335, 0.6648], ["O", 0.5264, 0.2734, 0.8485], ["Hf", 0.5436, 0.2674, 0.7252], ["Y", 0.9858, 0.1566, 0.8051], ["Y", 0.9951, 0.3215, 0.9356], ["O", 0.7648, 0.2814, 0.8112], ["O", 0.071, 0.2082, 0.906], ["N", 0.8505, 0.6738, 0.6429], ["Hf", 0.8315, 0.6273, 0.7623], ["O", 0.1455, 0.7297, 0.7866], ["O", 0.0569, 0.3427, 0.7747], ["O", 0.7809, 0.3122, 0.9106], ["Y", 0.2889, 0.8528, 0.6736], ["Y", 0.4723, 0.2423, 0.8009], ["O", 0.8132, 0.147, 0.9629], ["O", 0.3161, 0.5488, 0.7499], ["Y", 0.6602, 0.1486, 0.6693], ["Y", 0.3766, 0.5385, 0.935], ["O", 0.2525, 0.6001, 0.8213], ["Hf", 0.5075, 0.9639, 0.7317], ["Hf", 0.8275, 0.5061, 0.933], ["O", 0.1695, 0.8672, 0.639], ["N", 0.9879, 0.8237, 0.7504], ["Y", 0.3688, 0.0437, 0.8669], ["Y", 0.9434, 0.0576, 0.8724], ["Y", 0.9955, 0.4886, 0.8041], ["Y", 0.6423, 0.0478, 0.7994], ["Y", 0.9731, 0.7167, 0.8693], ["Y", 0.8176, 0.8019, 0.9294], ["Y", 0.194, 0.7145, 0.9357], ["Y", 0.3949, 0.3446, 0.6656], ["Hf", 0.762, 0.7829, 0.8121], ["O", 0.2045, 0.8099, 0.8542], ["Y", 0.7962, 0.3018, 0.8599], ["N", 0.3204, 0.6799, 0.6438], ["Hf", 0.6516, 0.9802, 0.9385], ["O", 0.3907, 0.5126, 0.69], ["O", 0.1722, 0.8585, 0.9641], ["N", 0.7057, 0.0331, 0.7121], ["O", 0.9307, 0.5049, 0.7564], ["O", 0.4998, 0.9391, 0.8407], ["O", 0.4893, 0.9845, 0.6411], ["N", 0.6546, 0.823, 0.9599], ["N", 0.3643, 0.3663, 0.7855], ["O", 0.4713, 0.0825, 0.698], ["O", 0.3435, 0.1664, 0.9641], ["Hf", 0.5416, 0.842, 0.8776], ["O", 0.9839, 0.9841, 0.9621], ["O", 0.7032, 0.7447, 0.6986], ["O", 0.1711, 0.511, 0.9132], ["O", 0.4541, 0.8544, 0.7764], ["O", 0.8397, 0.1627, 0.641], ["O", 0.0493, 0.3155, 0.7096], ["O", 0.7434, 0.3289, 0.7041], ["O", 0.7605, 0.966, 0.8276], ["O", 0.5077, 0.009, 0.965], ["O", 0.26, 0.8956, 0.7262], ["Y", 0.8567, 0.5087, 0.6708], ["O", 0.4078, 0.7738, 0.7066], ["Y", 0.0005, 0.1618, 0.6724], ["Y", 0.1716, 0.4915, 0.8665], ["N", 0.1895, 0.3187, 0.6444], ["O", 0.701, 0.8466, 0.6391], ["O", 0.6496, 0.4827, 0.7367], ["N", 0.9977, 0.2725, 0.8473], ["Y", 0.8239, 0.9251, 0.7364], ["Hf", 0.1583, 0.0134, 0.7271], ["Hf", 0.2242, 0.3224, 0.7524], ["O", 0.8272, 0.6569, 0.9632], ["O", 0.6723, 0.3456, 0.9637], ["O", 0.4998, 0.4899, 0.9637], ["N", 0.4731, 0.9491, 0.9049], ["Y", 0.5163, 0.7251, 0.668], ["O", 0.5125, 0.5338, 0.6391], ["Y", 0.5107, 0.1762, 0.9349], ["O", 0.0074, 0.6501, 0.9099], ["Y", 0.5277, 0.5918, 0.7299], ["Y", 0.1651, 0.1051, 0.9312], ["Y", 0.176, 0.6684, 0.74], ["N", 0.6776, 0.7283, 0.7703], ["N", 0.3276, 0.2429, 0.7202], ["O", 0.9931, 0.958, 0.8239], ["O", 0.3341, 0.6693, 0.9645]]}, "definitions": "The barrier for holes is the channel's valence edge less the insulator's, and that for electrons is the insulator's conduction edge less the channel's. By our own rule, the glass's valence edge passes over one filled level for every 20 anions, which in oxides usually puts it 0.2 to 0.7 eV under the highest, and with nitrogen can put it further. Its conduction edge passes over up to as many empty levels that are spread over fewer than ten atoms.", "run_times": ["r²SCAN and HSE06 on the channel's crystal (8 atoms): 8 s on 16 vCPUs (Intel Xeon).", "melt, quench and vibrations of the glass with PET-MAD, 6 runs (97 atoms): 1,109 to 1,842 s each on 4 vCPUs (AMD EPYC).", "r²SCAN relaxation of the glass in the DFT code, 6 runs (97 atoms): 119 to 697 s each on 16 vCPUs (AMD EPYC, Intel Xeon).", "levels of the glass in the DFT code, once with HSE06 and twice with dielectric-dependent PBE0, 6 runs (97 atoms): 278 to 493 s each on 16 vCPUs (AMD EPYC, Intel Xeon).", "melt and quench of the insulator on the channel with PET-MAD, 10 runs (276 atoms): 1,181 to 1,949 s each on 16 vCPUs (AMD EPYC).", "r²SCAN relaxation of the stack in the DFT code, 10 runs (372 atoms): 397 to 1,478 s each on 16 vCPUs (AMD EPYC, Intel Xeon)."]}